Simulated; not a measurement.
{"formula": "TiWO4", "space_group": "P2/m", "property": "magnetic ordering temperature, exchange couplings and magnons", "method": {"name": "r²SCAN linear response, with a classical Monte Carlo", "program": "The DFT code and UppASD 6.0.2", "known_error": "On insulators it came within a fifth of the measured ordering temperature for 10 of 16 in our first test, but within a quarter for only 3 of 11 in a second, where it gave 0.5 to 5 times the measured one."}, "notes": ["These values belong to the calculated collinear order, which may well not be the real one, and another order would have others.", "The spins are turned slightly, with all the electrons free to relax, and the energy is mapped on E = −Σ J e·e over pairs of unit vectors, so a positive J favours parallel spins.", "The response is on a k-mesh of 147 points, with 372 empty bands and a smearing of 0.1 eV.", "The response leaves out the U with which the crystal was relaxed.", "The Curie–Weiss temperature is much rougher than an ordering temperature, and can have the wrong sign where couplings compete.", "An element's sites are numbered as they come in the structure.", "The values leave out spin–orbit coupling.", "The remaining notes are on the crystal's structure and ground state.", "The gap in r²SCAN+U may be too narrow, but a U on Mo or W can also open a gap in a crystal that is really a metal.", "The magnetic orders were compared without spin–orbit coupling, which is strong on W, and can change which is lowest.", "r²SCAN+U can choose the wrong magnetic order, or give one to a crystal that really has none."], "caution": "Some of these results are doubtful; see the notes after them.", "structure": {"cell": {"a": 4.703, "b": 2.992, "c": 14.124, "beta": 90.36}, "sites": [["Ti", "1a", 0, 0, 0], ["Ti", "2n", 0.4983, 0.5, 0.1593], ["W", "1h", 0.5, 0.5, 0.5], ["W", "2m", -0.0026, 0, 0.3257], ["O", "2m", 0.2824, 0, 0.4298], ["O", "2m", 0.304, 0, 0.7746], ["O", "2m", 0.315, 0, 0.0956], ["O", "2n", 0.1849, 0.5, 0.9354], ["O", "2n", 0.2157, 0.5, 0.6033], ["O", "2n", 0.212, 0.5, 0.2569]], "relaxed_in": "r²SCAN+U (U = 1.4 eV on Ti and 3 eV on W)", "starting_structure": "a calculated one from the Materials Project"}, "values": {"neel_temperature_K": null}, "ground_state": {"method": "r²SCAN+U", "program": "dft", "energy_above_hull_meV_per_atom": 13, "magnetic_order": "antiferromagnetic"}, "notes_on_the_results": {"notes": ["Since this calculation closes the gap, none of the figures below is given as a value.", "In this calculation it is a metal, although the ground state has a gap, so what follows are a metal's couplings and may be far from the insulator's. Its spins are W1 1.24 and W2 1.39 μB, with what they induce around them. Its k-mesh is coarser than usual, since the response on the usual one is too large for what a run is given here, so the couplings are less well converged.", "The chief couplings in meV, each with the first atom's number of such neighbours and how their spins lie: W1–W1 −81.1 (2 at 2.99 Å, opposed), +11.9 (2 at 5.98 Å, parallel); W2–W2 −57.5 (2 at 2.99 Å, opposed), +3.0 (2 at 4.70 Å, opposed), +11.8 (2 at 5.98 Å, parallel), +0.9 (2 at 11.97 Å, parallel), +0.1 (2 at 11.97 Å, parallel); W1–W2 +13.8 to +20.9 (8 at 3.72 Å, half opposed). They are chosen by strength, number and nearness, and the strongest left out is W2–W2 −8.8 (1 at 6.81 Å, opposed), −1.7 (1 at 6.81 Å, opposed).", "All of one atom's couplings add up to: W1 +200, W2 +160 meV. In such a sum each counts as positive where it favours this order. The model fades them out between 7 and 14 Å, and each sum is of the faded ones, though the chief couplings are given whole. Pairs that the crystal's symmetry relates have different couplings in this order, which no Heisenberg model on a rigid lattice would give. The couplings are therefore averaged for all but the magnons, and then add up to: W1 +189, W2 +154 meV. In the model, parallel spins lie 92 meV per spin above this order, with the structure held.", "Cooled in UppASD, the model ends in a spiral or canted state, 0.82 meV per spin below this order. That gain is 1.0% of the cooled state's energy. In that state the W1–W2 pairs at 3.72 Å that are opposed in this order have a mean cosine of 0.00, and the W1–W2 pairs at 3.72 Å that are parallel in this order have a mean cosine of 0.00.", "In a classical Monte Carlo (UppASD) the cooled state orders at 191 K, against 751 K in mean field. That state isn't the collinear order that was calculated. Couplings from small turns may not hold so far from the calculated order, so they suggest only that turning some spins would lower it. In one direction its order has next to no stiffness, since its layers or chains are hardly coupled or since couplings cancel, and a lone layer or chain of such spins never quite orders. So the Monte Carlo's figure is only an estimate: the temperature at which the order spreads across the finite sample that was simulated, or across one of its layers. Whether and where the real crystal orders would depend on its anisotropy and on quantum fluctuations, which are left out. The Curie–Weiss temperature is −77 K.", "The remaining notes are on the crystal's structure and ground state.", "In its magnetic order, a distortion shifts atoms by up to 0.01 Å, which is averaged out in the structure that is given.", "A U works against bonds between atoms of Mo or W, and favours moments in their place: in our tests with r²SCAN, it removed the pairs of MoO₂'s measured structure, and took the real La₂Mo₂O₇ from 9 to 67 meV per atom above the hull. Here such atoms have moments and lie near enough to bond, so those moments, the structure and any gap may be false, and the crystal may seem more stable than it is."]}, "run_times": {"this_property": ["r²SCAN single point (36 atoms, 50 k-points, spin-polarised, light settings): 31 s on 16 vCPUs (AMD EPYC).", "r²SCAN single point with exchange couplings, out of memory (36 atoms, 300 k-points, spin-polarised): 13 s on 32 vCPUs (AMD EPYC).", "r²SCAN single point with exchange couplings (36 atoms, 147 k-points, spin-polarised): 70 min on 32 vCPUs (AMD EPYC).", "UppASD, classical Heisenberg Monte Carlo temperature scan with the model's ground state and spin waves (6 spins and 480 couplings per cell, supercells of some thousands of spins): 84 s on 16 vCPUs (AMD EPYC).", "Together these used 38 vCPU-hours."]}}